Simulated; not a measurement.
{"formula": "Ag2ReF7", "space_group": "C2/c", "property": "relaxed structure and formation energy", "method": {"name": "r²SCAN", "program": "dft", "known_error": "On oxides and halides in our tests, it missed measured formation enthalpies by 0.07 eV per atom and volumes by 1% on average. Its competing phases and elements may have used any of our builds. Put on one zero, their energies agreed within 0.13 meV per atom in nine of ten, but about one magnetic run in fifty ended in another state."}, "notes": ["The values with spin–orbit coupling rest on a further run, with no atom moved and the spins started along c. All the others leave it out.", "The hull is built from a list of measured and predicted phases of these elements, in the same method. Most of those were relaxed by a learned potential and then loosely by DFT, which in a few left the potential's cell as it was.", "In our tests the cohesive energies of 22 transition metals missed by 0.4 eV per atom on average, and a compound carries its elements' errors in proportion.", "A label such as F1 counts that element's sites, in the structure's order.", "The formation energy is relative to fcc Ag, hcp Re and F₂ molecules.", "Our list of phases has no other structure of this formula, so none was compared.", "With spin–orbit coupling a gap in r²SCAN is usually too narrow, so it needn't be nearer the real one than the gap without.", "The magnetic orders were compared without spin–orbit coupling, which is strong on Re, and can change which is lowest.", "r²SCAN can choose the wrong magnetic order, or give one to a crystal that really has none."], "caution": "Some of these results are doubtful; see the notes after them.", "values": {"formation_energy_eV_per_atom": -1.914, "energy_above_hull_meV_per_atom": 4, "cohesive_energy_eV_per_atom": 3.86, "band_gap_eV": 2.06, "gap_is_direct": false, "least_direct_gap_eV": 2.11, "density_g_per_cm3": 6.36, "volume_Å3_per_atom": 13.98, "magnetic_order": "antiferromagnetic", "kind_of_order_is_decided_in_this_method": true, "net_moment_μB_per_formula_unit": 0.0, "formation_energy_with_spin_orbit_eV_per_atom": -1.906, "band_gap_with_spin_orbit_eV": 1.85, "dimensions_of_bonding": 3, "is_polar": false, "nearest_neighbours_Å": {"Re–F": 1.95, "Ag–F": 2.42}, "neighbours": {"Ag": "7 F at 2.42 to 2.65 Å", "Re": "7 F at 1.95 Å", "F1": "1 Re at 1.95 Å and 2 Ag at 2.50 Å", "F2": "1 Re at 1.95 Å and 2 Ag at 2.42 and 2.65 Å", "F3": "1 Re at 1.95 Å and 2 Ag at 2.49 and 2.51 Å", "F4": "1 Re at 1.95 Å and 2 Ag at 2.45 and 2.46 Å"}, "shortest_distances_of_other_pairs_Å": {"Ag–Ag": 3.67, "Ag–Re": 3.7}, "lowest_mixture_of_other_formulas": [{"formula": "AgReF6", "space_group": "R-3", "share_of_atoms": 0.533, "formation_energy_eV_per_atom": -2.084, "structure_is_from": "our own calculations"}, {"formula": "Ag2ReF8", "space_group": "Pnma", "share_of_atoms": 0.367, "formation_energy_eV_per_atom": -1.968, "structure_is_by_analogy": true}, {"formula": "Ag2F", "space_group": "P-3m1", "share_of_atoms": 0.1, "formation_energy_eV_per_atom": -0.847, "structure_is_from": "the Materials Project"}], "energy_above_that_mixture_meV_per_atom": 4}, "structure": {"cell": {"a": 12.986, "b": 6.303, "c": 8.854, "beta": 129.51}, "sites": [["Ag", "8f", 0.1883, 0.0696, 0.2729], ["Re", "4e", 0, 0.6118, 0.25], ["F", "4e", 0, 0.9209, 0.25], ["F", "8f", 0.0884, 0.3451, 0.0258], ["F", "8f", 0.1157, 0.3633, 0.3744], ["F", "8f", 0.161, 0.3137, 0.7885]], "relaxed_in": "r²SCAN", "before_relaxation": {"source": "a calculated one from the Alexandria database", "space_group": "C2/c", "cell": {"a": 13.289, "b": 6.471, "c": 9.224, "beta": 129.77}, "sites": [["Ag", "8f", 0.1927, 0.0826, 0.2793], ["Re", "4e", 0, 0.6269, 0.25], ["F", "4e", 0, 0.932, 0.25], ["F", "8f", 0.0923, 0.3416, 0.0218], ["F", "8f", 0.1166, 0.3815, 0.3606], ["F", "8f", 0.1551, 0.2951, 0.7766]]}}, "notes_on_the_results": {"notes": ["DFT reaches this structure both by itself and after a learned potential has taken the relaxation's first steps. No distortion of lower symmetry was looked for, except any that an order of spins or orbitals brings, so the crystal may be unstable against one.", "Through its 7 F, Ag shares edges with 3 Ag and 2 Re, and corners with 1 Ag and 3 Re. Through its 7 F, Re shares edges with 4 Ag, and corners with 6 Ag.", "The band gap is indirect, from a point near k = (0.38, 0, 0.06) to the zone-boundary point k = (0.5, 0.5, 0). The least direct gap lies at a point near k = (0.33, 0, 0.03). Here k is in the reciprocal axes of the conventional cell.", "Without a U, the gap in r²SCAN of a compound with moments on an open d shell can be several times too narrow."]}, "run_times": {"relaxation_and_ground_state": ["The learned potential PET-MAD, first guess at the structure, which DFT may not use (20 atoms): 15 s on 4 vCPUs (AMD EPYC).", "r²SCAN single point, 5 runs (20 atoms, 36 k-points): from 7 s (light settings) to 27 s (spin-polarised, light settings) on 4 vCPUs (Intel Xeon), summing to 93 s.", "r²SCAN single point, 12 runs (spin-polarised): from 7 s (20 atoms, 48 k-points, light settings) to 43 s (20 atoms, 144 k-points) on 16 vCPUs (Intel Xeon), summing to 4.1 min.", "r²SCAN relaxation, 2 runs (20 atoms, spin-polarised): 14 s (36 k-points, 6 steps) and 16 s (24 k-points, 7 steps) on 16 vCPUs (Intel Xeon).", "r²SCAN single point with band energies, 4 runs (20 atoms, spin-polarised): from 15 s (24 k-points, bands at 14 k-points) to 48 s (144 k-points, bands at 39 k-points) on 16 vCPUs (Intel Xeon), summing to 2.2 min.", "r²SCAN+SOC single point with band energies, 2 runs (20 atoms, 24 k-points): 27 s (bands at 14 k-points) and 46 s (with a search for the band edges over many further k-points) on 16 vCPUs (Intel Xeon).", "Together these used 2.2 vCPU-hours."]}}